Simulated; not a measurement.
{"formula": "Sr2C3", "space_group": "Fdd2", "property": "Seebeck coefficient against doping and temperature", "of": {"carriers": "holes"}, "method": {"name": "Boltzmann equation at a constant relaxation time, on HSE06's bands with spin–orbit coupling, as our own script fitted them to its levels and r²SCAN's", "program": "The DFT code and BoltzTraP2 26.3.1", "known_error": "In our only tests with gaps over 1 eV in r²SCAN, on three oxides and TiCoSb, whose gaps reach 2.2 eV, it fell short of all 14 measured coefficients, typically by a third."}, "notes": ["BoltzTraP2 interpolated the bands from 300 k-points that symmetry leaves distinct, and misses further points near the edges by about 1 meV.", "Each mass is that of one parabolic band with as many holes and the same conductivity or Seebeck coefficient.", "The values without an axis are for grains of all orientations side by side.", "While one sign of carrier conducts, the coefficient depends on how the relaxation time changes with energy, and not on its length. The second set of values has scattering in proportion to the density of states, which in doped crystals missed measurements by more, nearly always falling short, and sometimes had the wrong sign.", "The highest power factor is sought among the dopings of 10¹⁷ to 10²¹ per cm³ that give the coefficient the carriers' own sign, and leave the Fermi level within 0.5 eV of the gap.", "Doping only moves the Fermi level in the static crystal's bands, which is crude at 10²¹ per cm³. Phonon drag and polarons are left out, and whether the crystal can be so doped or so heated isn't calculated.", "The remaining notes are on the crystal's structure and ground state.", "The gap in r²SCAN is typically 20 to 30% too narrow, by our tests."], "caution": "Some of these results are doubtful; see the notes after them.", "values": {"net_doping_per_cm3": [1e+18, 1e+19, 1e+20, 1e+21], "seebeck_coefficient_microvolt_per_K": {"300 K": [560, 364, 183, 59], "600 K": [664, 466, 273, 107], "900 K": [720, 522, 325, 144]}, "seebeck_coefficient_with_scattering_by_density_of_states_microvolt_per_K": {"300 K": [488, 293, 119, 28], "600 K": [591, 393, 203, 55], "900 K": [650, 452, 258, 86]}, "seebeck_coefficient_by_axis_microvolt_per_K": {"a": {"300 K": [558, 362, 180, 53], "600 K": [656, 458, 264, 92], "900 K": [708, 510, 313, 131]}, "b": {"300 K": [533, 336, 149, 0], "600 K": [608, 410, 214, 38], "900 K": [661, 463, 267, 96]}, "c": {"300 K": [568, 372, 192, 66], "600 K": [676, 478, 285, 117], "900 K": [730, 532, 336, 152]}}, "conductivity_over_relaxation_time_1e18_per_ohm_m_s": {"300 K": [0.027, 0.27, 2.6, 19], "600 K": [0.022, 0.22, 2.2, 17], "900 K": [0.018, 0.18, 1.8, 15]}, "conductivity_over_relaxation_time_by_axis_1e18_per_ohm_m_s": {"a": {"300 K": [0.018, 0.18, 1.7, 12], "600 K": [0.014, 0.14, 1.4, 10], "900 K": [0.011, 0.11, 1.1, 8.5]}, "b": {"300 K": [0.014, 0.13, 1.2, 3.8], "600 K": [0.0079, 0.078, 0.71, 3.2], "900 K": [0.0049, 0.049, 0.46, 2.6]}, "c": {"300 K": [0.051, 0.5, 4.9, 42], "600 K": [0.045, 0.45, 4.4, 39], "900 K": [0.039, 0.39, 3.8, 34]}}, "undoped_seebeck_coefficient_microvolt_per_K": {"900 K": -45}, "undoped_seebeck_coefficient_with_scattering_by_density_of_states_microvolt_per_K": {"900 K": 116}, "undoped_seebeck_coefficient_by_axis_microvolt_per_K": {"a": {"900 K": -278}, "b": {"900 K": -576}, "c": {"900 K": 212}}, "undoped_conductivity_over_relaxation_time_1e18_per_ohm_m_s": {"900 K": 0.00034}, "undoped_conductivity_over_relaxation_time_by_axis_1e18_per_ohm_m_s": {"a": {"900 K": 0.00025}, "b": {"900 K": 0.00017}, "c": {"900 K": 0.00058}}, "undoped_carriers_of_each_sign_per_cm3": {"900 K": 8900000000000000.0}, "fermi_level_below_the_valence_band_top_eV": {"300 K": [-0.1, -0.04, 0.03, 0.17], "600 K": [-0.27, -0.15, -0.02, 0.15], "900 K": [-0.47, -0.29, -0.1, 0.12]}, "conductivity_mass_in_electron_masses": {"300 K": [1.0, 1.0, 1.1, 1.5], "600 K": [1.3, 1.3, 1.3, 1.6], "900 K": [1.5, 1.5, 1.6, 1.9]}, "seebeck_mass_in_electron_masses": {"300 K": [1.7, 1.7, 1.8, 2.0], "600 K": [1.9, 1.9, 1.9, 2.0], "900 K": [1.9, 1.9, 1.9, 1.9]}, "highest_power_factor_over_relaxation_time_1e10_W_per_m_K2_s": {"300 K": 9.4, "600 K": 22, "900 K": 32}, "doping_at_that_power_factor_per_cm3": {"300 K": 3e+20, "600 K": 5e+20, "900 K": 7e+20}, "seebeck_coefficient_at_that_power_factor_microvolt_per_K": {"300 K": 122, "600 K": 154, "900 K": 169}, "gap_of_these_bands_eV": 1.7}, "structure": {"cell": {"a": 10.447, "b": 17.592, "c": 4.109}, "sites": [["Sr", "16b", 0.1092, 0.1886, 0], ["C", "8a", 0, 0, 0.2448], ["C", "16b", 0.1037, 0.0438, 0.2431]], "relaxed_in": "r²SCAN", "starting_structure": "a guess, made by putting other elements into another crystal's structure, and relaxing or resizing it with learned potentials"}, "ground_state": {"method": "r²SCAN", "program": "dft", "energy_above_hull_meV_per_atom": 22, "magnetic_order": "none"}, "notes_on_the_results": {"notes": ["The bands are r²SCAN's, corrected by a fit to HSE06's own levels at 52 k-points. Near the edges the fit misses a point that is left out of it by about 2 meV, on average.", "The bands have a gap of 1.70 eV, against a gap of 1.35 eV in r²SCAN with spin–orbit coupling.", "Within 0.3 eV of their top, the valence bands have maxima at a point near k = (0.99, 0.99, 0.03) (2 valleys). Here k is in the reciprocal axes of the conventional cell. Valleys with a barrier of under 15 meV between them count as one.", "The undoped values hang on the gap, and the coefficient above all on the assumption that electrons and holes have the same relaxation time. At 900 K the two sets disagree even in its sign, so the bands alone don't settle it. At 900 K they hold only for a perfect crystal, since a real one's defects can outnumber so few carriers. At 900 K the coefficient can be tens of μV/K off, since the sums count no state over 18 kT from the Fermi level. At 300 and 600 K the gap is too wide for the sums to give them.", "The remaining notes are on the crystal's structure and ground state.", "The crystal lies 22 meV per atom above another structure of this formula, one from our own calculations in space group C2/m."]}, "run_times": {"this_property": ["r²SCAN+SOC single point with band energies, 8 runs (10 atoms, 81 k-points): from 6 s (bands at 4 k-points) to 66 s (bands at 193 k-points) on 16 vCPUs, summing to 2.8 min.", "Gaussian-process model of a hybrid's correction to the bands, 3 runs: 2 to 3 s each on 4 vCPUs (AMD EPYC), summing to 7 s.", "HSE06+SOC single point with band energies, 2 runs (10 atoms, 40 k-points, light settings): 3.8 min (bands at 16 k-points) and 3.9 min (bands at 21 k-points) on 16 vCPUs (Intel Xeon).", "BoltzTraP2, band interpolation and Boltzmann transport (10 atoms, 14 bands, 300 irreducible k-points): 16 s on 4 vCPUs (AMD EPYC).", "BoltzTraP2, band interpolation and search for valleys (10 atoms, 14 bands, 300 irreducible k-points): 16 s on 4 vCPUs (AMD EPYC).", "Together these used 2.8 vCPU-hours."]}}